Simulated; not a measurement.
{"formula": "Sb2XeF12", "space_group": "P2_1", "property": "band gap", "method": {"name": "HSE06, without phonons or spin–orbit coupling, but for the values that name the coupling", "program": "dft", "known_error": "In our tests on crystals of molecules or rare-gas atoms, HSE06's gap was 2 to 4.6 eV narrower than our G₀W₀'s and 3.8 narrower than one measured band gap, though 0.3 above one edge of absorption."}, "notes": ["The change that spin–orbit coupling makes to the gap is from HSE06 made self-consistent with it.", "Coordinates of k are in the reciprocal axes of the conventional cell."], "values": {"band_gap_eV": 4.66, "gap_type": "indirect, but nearly direct", "valence_top_at": "zone-boundary point k = (0, 0.5, 0.5)", "conduction_bottom_at": "zone-boundary point k = (0.5, 0, −0.5)", "least_direct_gap_eV": 4.69, "least_direct_gap_at": "zone-boundary point k = (0.5, 0, −0.5)", "band_gap_with_spin_orbit_eV": 4.42, "least_direct_gap_with_spin_orbit_eV": 4.44}, "structure": {"cell": {"a": 7.091, "b": 9.098, "c": 8.034, "beta": 108.47}, "sites": [["Sb", "2a", 0.0499, 0, 0.1363], ["Sb", "2a", 0.3098, 0.2599, 0.6982], ["Xe", "2a", 0.3228, 0.7695, 0.7057], ["F", "2a", 0.0798, 0.6105, 0.7196], ["F", "2a", 0.133, 0.3614, 0.51], ["F", "2a", 0.1352, 0.3372, 0.8458], ["F", "2a", 0.1533, 0.5633, 0.0594], ["F", "2a", 0.1498, 0.8738, 0.0019], ["F", "2a", 0.1357, 0.0991, 0.6511], ["F", "2a", 0.2153, 0.9256, 0.3485], ["F", "2a", 0.2154, 0.1602, 0.1416], ["F", "2a", 0.4498, 0.4354, 0.7746], ["F", "2a", 0.4572, 0.1674, 0.9066], ["F", "2a", 0.4682, 0.1933, 0.5671], ["F", "2a", 0.4793, 0.405, 0.3102]], "relaxed_in": "r²SCAN+rVV10", "starting_structure": "a measured one from the Crystallography Open Database"}, "ground_state": {"method": "r²SCAN+rVV10", "program": "dft", "energy_above_hull_meV_per_atom": 1, "band_gap_eV": 3.38, "band_gap_with_spin_orbit_eV": 3.18, "magnetic_order": "none"}, "notes_on_the_results": {"notes": ["The remaining notes are on the crystal's structure and ground state.", "Its volume ends 6% smaller than in the measured structure from which it began. The calculation leaves out thermal and zero-point expansion."]}, "run_times": {"this_property": ["HSE06 single point with band energies, 2 runs (30 atoms): 34 s (12 k-points, bands at 6 k-points) and 41 s (8 k-points, bands at 2 k-points) on 16 vCPUs (Intel Xeon).", "HSE06+SOC single point with band energies (30 atoms, 8 k-points, bands at 2 k-points): 3.9 min on 32 vCPUs (Intel Xeon).", "Together these used 2.4 vCPU-hours."]}}